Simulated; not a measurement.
{"formula": "Mg5CrS6", "space_group": "C2/m", "property": "magnetic ordering temperature, exchange couplings and magnons", "method": {"name": "r²SCAN fit to collinear orders' energies, with a classical Monte Carlo", "program": "The DFT code and UppASD 6.0.2", "known_error": "On insulators in our tests, it came within a quarter of the measured ordering temperature for 8 of 17, and was mostly too high."}, "notes": ["The couplings are from the energies of collinear orders, with the relaxed crystal held. 10 runs were made, in cells of up to 24 atoms. The k-meshes have 48 points.", "They are fitted to E = −Σ J e·e over pairs of unit vectors, so a positive J favours parallel spins. There are 5 couplings, out to 8.2 Å, which take in those of longer bonds. They have as many terms as there are energies, so nothing tests the fit.", "The Curie–Weiss temperature is much rougher than an ordering temperature, and can have the wrong sign where couplings compete.", "A coupling's neighbours are the number of such pairs that an atom of its first site has, on average.", "With the same couplings, quantum spins S would have mean-field and Curie–Weiss temperatures (S + 1)/S times as large as these classical ones.", "For Cr, Mn, Fe and Ni, r²SCAN's couplings are about 1.2 to 2.2 times too strong (judging by Alaei et al., arXiv:2504.15764). Classical spins order too low, which partly hides that in the temperature.", "The remaining notes are on the crystal's structure and ground state.", "r²SCAN can choose the wrong magnetic order, or give one to a crystal that really has none.", "r²SCAN puts the magnetic metals Cr, Fe and Co too low in energy beside many of their compounds, so this crystal's energy above the hull may be too high."], "caution": "Some of these results are doubtful; see the notes after them.", "values": {"neel_temperature_K": null, "mean_field_temperature_K": 18, "curie_weiss_temperature_K": -14, "model_keeps_the_order": true, "magnon_bandwidth_meV": 2.6, "fastest_magnon_speed_km_per_s": 2.2, "mean_spins_with_what_they_induce_μB": {"Cr": 4.0}, "chief_couplings": [{"pair": "Cr–Cr", "distance_Å": 6.32, "neighbours": 2, "spins": "opposed", "J_meV": 0.32}, {"pair": "Cr–Cr", "distance_Å": 6.32, "neighbours": 2, "spins": "parallel", "J_meV": 0.24}, {"pair": "Cr–Cr", "distance_Å": 6.37, "neighbours": 4, "spins": "opposed", "J_meV": -0.25}, {"pair": "Cr–Cr", "distance_Å": 7.39, "neighbours": 2, "spins": "opposed", "J_meV": -1.89}, {"pair": "Cr–Cr", "distance_Å": 8.24, "neighbours": 4, "spins": "parallel", "J_meV": -0.01}]}, "structure": {"cell": {"a": 6.326, "b": 11.064, "c": 6.323, "beta": 108.52}, "sites": [["Mg", "2a", 0, 0, 0], ["Mg", "4g", 0, 0.333, 0], ["Mg", "4h", 0, 0.1685, 0.5], ["Cr", "2d", 0, 0.5, 0.5], ["S", "4i", 0.2589, 0, 0.7412], ["S", "8j", 0.2544, 0.3337, 0.7524]], "relaxed_in": "r²SCAN", "starting_structure": "a calculated one from the Alexandria database"}, "ground_state": {"method": "r²SCAN", "program": "dft", "energy_above_hull_meV_per_atom": 34, "magnetic_order": "antiferromagnetic"}, "notes_on_the_results": {"notes": ["All of one atom's couplings add up to: Cr +4.58 meV. In such a sum each counts as positive where it favours this order. In the model, parallel spins lie 4.2 meV per spin above this order, with the structure held.", "Cooled in UppASD, the model ends in a spiral or canted state, under 0.01 meV per spin below this order. That gain is only 0.1% of the cooled state's energy. In that state the Cr–Cr pairs at 6.32 Å that are opposed in this order have a mean cosine of −0.67, and the Cr–Cr pairs at 6.32 Å that are parallel in this order have a mean cosine of +0.77. That is so near to this order that it counts as the same.", "In a classical Monte Carlo (UppASD) it orders at 7.9 K, against 18 K in mean field. In one direction the order has next to no stiffness, so the Monte Carlo's figure depends much on the shape of the sample that was simulated, and isn't given as a value.", "The magnons are from linear spin-wave theory without anisotropy. The long waves' speed in the slowest direction couldn't be settled.", "The remaining notes are on the crystal's structure and ground state.", "Without a U, the gap in r²SCAN of a compound with moments on an open d shell can be several times too narrow."]}, "run_times": {"this_property": ["r²SCAN single point, 10 runs (24 atoms, 48 k-points, spin-polarised): 11 to 17 s each on 16 vCPUs (AMD EPYC), summing to 2.2 min.", "UppASD, classical Heisenberg Monte Carlo temperature scan with the model's ground state and spin waves (2 spins and 14 couplings per cell, supercells of some thousands of spins): 4.2 min on 16 vCPUs (AMD EPYC).", "Together these used 1.7 vCPU-hours."]}}